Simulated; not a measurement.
{"formula": "RbCuZnS2", "space_group": "Cmme", "property": "spin–orbit splittings at the band edges", "method": {"name": "r²SCAN with spin–orbit coupling", "program": "dft", "known_error": "In our tests on 11 semiconductors with no atom heavier than tellurium, r²SCAN's split-off energies were typically 5% under the measured ones (in Carrier and Wei, arXiv:cond-mat/0403409), while its gaps are usually too narrow, and its spin splittings have had only one test against measurement (Sakano et al., arXiv:1205.3005)."}, "notes": ["The bands, and so the gap, were made self-consistent with spin–orbit coupling, with no atom moved.", "The crystal has an inversion, which with time reversal keeps every level twofold, so no band's spins are split.", "Coordinates of k are in the reciprocal axes of the conventional cell.", "The remaining notes are on the crystal's structure and ground state.", "r²SCAN puts Cu's and Ag's filled d levels too high, so such a compound's gap is typically 0.6 to 1.1 eV too narrow, and can close."], "values": {"r²SCAN_gap_without_the_coupling_eV": 2.47, "r²SCAN_gap_with_the_coupling_eV": 2.46, "valence_top_at": "Γ", "conduction_bottom_at": "zone-boundary point k = (0, 1, 0)", "valence_spin_splitting_meV": 0, "valence_spin_splitting_coefficient_α_eV_Å": 0, "conduction_spin_splitting_meV": 0, "conduction_spin_splitting_coefficient_α_eV_Å": 0}, "structure": {"cell": {"a": 5.945, "b": 13.419, "c": 5.822}, "sites": [["Rb", "4g", 0, 0.25, 0.2393], ["Cu", "4c", 0, 0, 0], ["Zn", "4b", 0.25, 0, 0.5], ["S", "8m", 0, 0.1019, 0.716]], "relaxed_in": "r²SCAN", "starting_structure": "a calculated one from the Alexandria database"}, "ground_state": {"method": "r²SCAN", "program": "dft", "energy_above_hull_meV_per_atom": 19, "magnetic_order": "none"}, "notes_on_the_results": {"notes": ["Without the coupling, neither edge is a threefold level that lies clear of the other bands, so no split-off energy is given."]}, "run_times": {"this_property": ["r²SCAN+SOC single point with band energies (10 atoms, 36 k-points, with a search for the band edges over many further k-points): 5 s on 16 vCPUs (AMD EPYC)."]}}